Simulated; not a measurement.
{"title": "Co-reactant's ligand exchange, on β-Si₃N₄(0001) with 6.0 NH₂ and 6.0 NH per nm²: first W(NtBu)₂(NMe₂)₂ binds at N–H and loses NMe₂ as HNMe₂; and in this step N₂H₄ replaces the grafted group's NMe₂ with NHNH₂, releasing HNMe₂", "sort": "co-reactant's ligand exchange", "process": "Steps of this sort occur in a co-reactant's half-cycle of atomic layer deposition. These molecules and this surface are one of many combinations that were calculated for comparison, and need not be a working process.", "equation": "N–W(NtBu)₂(NMe₂)* + N₂H₄ → N–W(NtBu)₂(NHNH₂)* + HNMe₂", "notation": "A star marks what is bound to the surface. The atoms before a grafted atom count the surface's hydrogens that its ligands have taken, and it may be bonded to more. NtBu is tert-butylimido and NMe₂ is dimethylamido.", "surface": "β-Si₃N₄(0001) with 6.0 NH₂ and 6.0 NH per nm², carrying the product of N–H* + W(NtBu)₂(NMe₂)₂ → N–W(NtBu)₂(NMe₂)* + HNMe₂. Its W atom is bonded to one NH of the face's own", "molecules": ["W(NtBu)₂(NMe₂)₂, bis(tert-butylimido)bis(dimethylamido)tungsten (BTBMW)", "N₂H₄, hydrazine", "HNMe₂, dimethylamine"], "series": [{"series": "on several surfaces: first W(NtBu)₂(NMe₂)₂ binds at X–H and loses NMe₂ as HNMe₂; and in this step N₂H₄ replaces the grafted group's NMe₂ with NHNH₂, releasing HNMe₂", "what_changes": "the surface", "here": "β-Si₃N₄(0001) with 6.0 NH₂ and 6.0 NH per nm²"}, {"series": "on β-Si₃N₄(0001) with 6.0 NH₂ and 6.0 NH per nm²: first W(NtBu)₂(NMe₂)₂ binds at N–H and loses NMe₂ as HNMe₂; and in this step HY replaces the grafted group's NMe₂ with Y, releasing HNMe₂", "what_changes": "the molecule HY", "here": "N₂H₄"}], "method": {"slab": "The slab was cut from the bulk crystal, with five atomic planes. Its lowest layers are held at the bulk's places, and their cut bonds are capped with H. Its top was annealed with the learned potential PET-MAD-S 1.6, and r²SCAN+rVV10 then chose among several forms. The cell has r²SCAN+rVV10's own lattice constants. The crystal's own narrow channels run straight through the slab, to its held back. For this record DFT relaxed all but the 60 held atoms of the slab's 196 (WSi₄₅C₁₀H₆₈N₇₂), in a periodic cell of 13.16 by 13.16 Å at 120° (1.50 nm²) that is 27.5 Å high. Any DFT that went into making the slab beforehand, as for its lattice constants, was done in our DFT code, another plane-wave PAW code.", "dft": "Plane-wave PAW DFT in VASP 6.6.1, with a cutoff of 500 eV, the Γ point alone, Gaussian smearing of 0.01 eV and a dipole correction. Each gas is one molecule in a box, at the same cutoff. The PAW datasets are VASP's C_GW_new, H_GW, N_GW_new, Si and W_sv_GW, whose projectors are applied in real space on slabs. Structures were converged on r²SCAN+rVV10's own forces, to 0.03 eV/Å unless a doubt says otherwise, by our optimiser, in which a learned potential only chooses the next point. Each energy is then a single point from a fresh start, with its total moment held at a whole number. Where a closed shell on a slab had orbitals that polarise easily, or a narrow gap, a start with opposed moments was tried too, and a triplet if that won, if the gap was narrow or, in r²SCAN+rVV10, if one atom had filled and empty levels close together. A molecule with a small gap was tried at other total moments. Other methods began from r²SCAN+rVV10's moments, and on a slab kept an open shell's total. The lowest state is given, and that search can miss a lower one. The values in HSE06-D3(BJ), rev-vdW-DF2 and RPBE are such single points on r²SCAN+rVV10's structures, and not those methods' own minima or saddles. RPBE has no dispersion term, so can put a state that dispersion binds, as it does a large adsorbed molecule, far too high. Short launches in RPBE start each run, seed its spins, and print the charges of r²SCAN+rVV10's orbitals, which they then hold still. Their energies and forces, of which VASP can warn, aren't used.", "search": "Paths were searched with the potential PET-MAD (PET-MAD-S 1.6, learned from r²SCAN without spin), with D3(BJ) added. From 4 choices of reacting atoms it relaxed 224 poses with the bonds half made, tried to climb from 33 of them to saddles, and drove the bonds from 20 other starts, and found 40 paths, repeats included. The choices were of these sorts: at the grafted W, with the molecule's hydrogen going straight to the NMe₂; at the grafted W, with the molecule's proton passed on by an NH₂ bonded to one Si; at the grafted W, with the molecule's proton passed on by an NH bonded to two Si; at the grafted W, with the molecule's proton passed on by an NH bonded to one Si and one W. A second learned potential made 170 further searches for saddles and relaxed 200 poses of the adsorbed gas. 6 of the lowest paths were then tried in DFT. The record gives one that runs downhill from the gas if there is one, and otherwise the lowest, preferring those without side reactions. Each saddle has a negative curvature in DFT, and was followed down on both sides. A lower path, or another reaction altogether, may exist. Any barrier between the gas and the path's start wasn't searched for in DFT.", "zero_point_terms": "They are harmonic, from the vibrations of 13 atoms at and around the reacting bonds, with all the others held. Each is for r²SCAN+rVV10's own states, and needn't suit a method whose value is between others. None is given for a value whose free molecule isn't wholly among those atoms. DFT's are from central differences of 0.03 Å, which soften the turning of an X–H, so that a free H₂'s or HF's reads up to about 200i cm⁻¹. "}, "known_errors": ["This sort of step missed our check against measurements. Against 4 measured apparent activation energies, of silanes with silica's OH and of water with Al–CH₃, with zero-point terms added, r²SCAN+rVV10 was off by 0.27 eV on average (31% of their mean size), and too low in 2. On the same structures the error was 0.26 eV (30%) in HSE06-D3(BJ), 0.28 eV (33%) in rev-vdW-DF2, 0.48 eV (56%) in RPBE. Of 5 differences over 0.3 eV between those cases, r²SCAN+rVV10 had the right sign in 3, and was off by 0.45 eV (55%) on average. One reference was measured in supercritical CO₂, and one is our slope through two measured rates. No barrier of a metal precursor, or on a nitride, was checked. As a rough test of energies, one molecule's ligand exchanges in r²SCAN+rVV10 released this share of a whole cycle's measured heat, which includes the film's condensation: 72% for Al₂O₃. These checks, and any counts of repeated searches, are from calculations in our DFT code, another code. On our DFT code's structures for 81 cases, VASP's barriers and energies differed from that code's by a mean 0.016 eV in r²SCAN+rVV10 (1.4% of their mean size), by 0.009 eV or less in HSE06-D3(BJ) and RPBE (under 1%), and by 0.031 eV in rev-vdW-DF2 (3%). In the 38 quickest of 64 cases that were repeated whole, r²SCAN+rVV10's values differed by a median 0.013 eV (1%). But three of those searches ended with another path or site, and had values up to fourfold, or 1.5 eV, apart.", "In 97 random steps of this kind, searched with one potential, a second search with twice the tries found a path more than 0.1 eV lower, or one with no barrier, in 16, where barriers averaged 0.9 eV. Three slower ones hadn't ended, and neither search can find a mechanism that wasn't among its routes.", "In our DFT code, a finer k-mesh moved barriers and reaction energies by under 0.01 eV on average (under 1%), and by 0.17 eV at most.", "Energies are electronic ones, extrapolated to no smearing, with no zero-point, thermal or entropy terms and no spin–orbit coupling. They hold for this slab and coverage, and the slab's size wasn't varied for this case."], "reacting_bonds": {"site_and_mechanism": "at the grafted W, with the molecule's proton passed on by an NH bonded to one Si and one W", "bonds_to_form": ["W159–N197", "H199–N143", "H148–N189"], "bonds_to_break": ["N197–H199", "N143–H148"], "bonds_free_to_break_or_stay": ["W159–N189"]}, "outcome": "Two saddles were found on the path.", "values": [{"quantity": "barrier", "definition": "The energy of saddle 2 less that of the adsorbed complex. It's the path's largest rise from a minimum to a later saddle. The path itself starts 0.17 eV above the latter, and no barrier between those two was calculated.", "eV": {"r²SCAN+rVV10": 0.98, "HSE06-D3(BJ)": 1.15, "rev-vdW-DF2": 1.05, "RPBE": 1.55}, "agreement": "The slab's 3 methods with dispersion span 0.17 eV, or 17% of r²SCAN+rVV10's value.", "zero_point_term_to_add_eV": {"r²SCAN+rVV10": -0.13}}, {"quantity": "saddle's energy from the gas", "definition": "The energy of saddle 2 less that of the reactants apart. It's negative where the saddle lies below the gas's level.", "eV": {"r²SCAN+rVV10": 0.47, "HSE06-D3(BJ)": 0.66, "rev-vdW-DF2": 0.58, "RPBE": 1.57}, "agreement": "The slab's 3 methods with dispersion agree on the sign, and span 0.19 eV, or 40% of r²SCAN+rVV10's value. RPBE, without dispersion, has the same sign as r²SCAN+rVV10."}, {"quantity": "reverse barrier", "definition": "The energy of saddle 2 less that of the path's end. It's the largest such rise on the way back from the path's end.", "eV": {"r²SCAN+rVV10": 0.87, "HSE06-D3(BJ)": 0.85, "rev-vdW-DF2": 0.81, "RPBE": 0.79}, "agreement": "The slab's 3 methods with dispersion span 0.06 eV, or 7% of r²SCAN+rVV10's value.", "zero_point_term_to_add_eV": {"r²SCAN+rVV10": -0.15}}, {"quantity": "adsorption energy", "definition": "The energy of the adsorbed complex less that of the reactants apart. It's negative where the gas binds, before it reacts. Only places near the reacting sites were searched.", "eV": {"r²SCAN+rVV10": -0.51, "HSE06-D3(BJ)": -0.49, "rev-vdW-DF2": -0.48, "RPBE": 0.02}, "agreement": "The slab's 3 methods with dispersion agree on the sign, and span 0.03 eV, or 6% of r²SCAN+rVV10's value."}, {"quantity": "reaction energy", "definition": "The energy of the products apart less that of the reactants apart. It's negative where the step releases energy. The surface after was relaxed from this path's end, and may not be in its lowest form.", "eV": {"r²SCAN+rVV10": 0.04, "HSE06-D3(BJ)": 0.1, "rev-vdW-DF2": 0.07, "RPBE": -0.14}, "agreement": "The slab's 3 methods with dispersion agree on the sign, and span 0.06 eV. RPBE, without dispersion, has the opposite sign to r²SCAN+rVV10."}, {"quantity": "reaction energy to the lowest product found", "definition": "The same equation's energy, to the lowest product of a separate search over sites and conformers, which a learned potential proposed and DFT relaxed. No path to that product was calculated. This case's series take this value. Its route or site, before it relaxed: at the grafted W, with the molecule's proton passed on by an NH bonded to one Si and one W. In it N143 is bonded to H199, Si89 and W159; W159 is bonded to N178, N164, N197 and N143; N197 is bonded to H200, N198 and W159; H199 is bonded to N143.", "eV": {"r²SCAN+rVV10": -0.06, "HSE06-D3(BJ)": -0.02, "rev-vdW-DF2": -0.04, "RPBE": -0.23}, "agreement": "The slab's 3 methods with dispersion agree on the sign, and span 0.04 eV. RPBE, without dispersion, has the same sign as r²SCAN+rVV10."}, {"quantity": "reaction energy before anything leaves", "definition": "The energy of the path's end less that of the reactants apart.", "eV": {"r²SCAN+rVV10": -0.41, "HSE06-D3(BJ)": -0.19, "rev-vdW-DF2": -0.24, "RPBE": 0.77}, "agreement": "The slab's 3 methods with dispersion agree on the sign, and span 0.22 eV, or 54% of r²SCAN+rVV10's value. RPBE, without dispersion, has the opposite sign to r²SCAN+rVV10."}, {"quantity": "desorption energy of what leaves", "definition": "The energy of the products apart less that of the path's end. It includes the surface's relaxation afterwards, and no barrier to it was searched for.", "eV": {"r²SCAN+rVV10": 0.44, "HSE06-D3(BJ)": 0.29, "rev-vdW-DF2": 0.31, "RPBE": -0.92}, "agreement": "The slab's 3 methods with dispersion agree on the sign, and span 0.15 eV, or 34% of r²SCAN+rVV10's value. RPBE, without dispersion, has the opposite sign to r²SCAN+rVV10."}], "rate_constants": {"about": "log₁₀ of rates in s⁻¹ over one saddle at one site, by harmonic transition-state theory. Each takes its method's energies, and r²SCAN+rVV10's quantum vibrations of the atoms that the zero-point terms cover, with those under 50 cm⁻¹ raised to that. The spread is that of the methods with dispersion. It isn't the whole error, since tunnelling, other paths, anharmonic motion and the other atoms' entropy are left out. None is given where a barrier is too low for the theory, or from a molecule that the method binds by under 3kT. They haven't been checked against measurements, and aren't rates of growth or etching.", "tables": [{"of": "From the adsorbed complex over saddle 2. The molecule can desorb instead, so this doesn't rank gases by how readily they react.", "rates": [{"celsius": 100, "log10_per_second": {"r²SCAN+rVV10": 0.8, "HSE06-D3(BJ)": -1.5, "rev-vdW-DF2": -0.1, "RPBE": null}, "spread_in_decades": 2.3}, {"celsius": 200, "log10_per_second": {"r²SCAN+rVV10": 3.3, "HSE06-D3(BJ)": 1.4, "rev-vdW-DF2": 2.5, "RPBE": null}, "spread_in_decades": 1.9}, {"celsius": 300, "log10_per_second": {"r²SCAN+rVV10": 4.9, "HSE06-D3(BJ)": 3.3, "rev-vdW-DF2": 4.2, "RPBE": null}, "spread_in_decades": 1.6}, {"celsius": 400, "log10_per_second": {"r²SCAN+rVV10": 6.0, "HSE06-D3(BJ)": 4.7, "rev-vdW-DF2": 5.5, "RPBE": null}, "spread_in_decades": 1.3}]}, {"of": "Backwards from the path's end over saddle 2. The molecule can desorb instead, so this doesn't rank gases by how readily they react.", "rates": [{"celsius": 100, "log10_per_second": {"r²SCAN+rVV10": 3.1, "HSE06-D3(BJ)": 3.3, "rev-vdW-DF2": 3.9, "RPBE": null}, "spread_in_decades": 0.8}, {"celsius": 200, "log10_per_second": {"r²SCAN+rVV10": 5.2, "HSE06-D3(BJ)": 5.4, "rev-vdW-DF2": 5.8, "RPBE": null}, "spread_in_decades": 0.6}, {"celsius": 300, "log10_per_second": {"r²SCAN+rVV10": 6.6, "HSE06-D3(BJ)": 6.7, "rev-vdW-DF2": 7.1, "RPBE": null}, "spread_in_decades": 0.5}, {"celsius": 400, "log10_per_second": {"r²SCAN+rVV10": 7.5, "HSE06-D3(BJ)": 7.7, "rev-vdW-DF2": 8.0, "RPBE": null}, "spread_in_decades": 0.5}]}]}, "notes": ["HSE06-D3(BJ)'s exact exchange is on VASP's coarser grid (PRECFOCK = Fast). "], "states": {"about": "All of these are r²SCAN+rVV10's, unless a key names another method. An atom's number is its place in the cell, and a bonded neighbour is any atom within about 1.3 times the sum of the covalent radii, which at a saddle can be a mere contact. Energies count from the surface before the step, with any arriving gas far away. An imaginary wavenumber is from DFT's curvature along a direction that the optimiser's model gave, so its size is roughly a lower limit. Stiff vibrations are the harmonic ones above 1300 cm⁻¹, of the atoms around the reacting bonds alone. A slab's gap and edges are those of the whole thin slab at its k-points, surface states and underside included, so they aren't the material's own. Where a molecule has no bound empty level, its LUMO is a state of its box. The dipole is the whole cell's, and is positive where its positive end is on top. Bader's charges are from VASP's smooth valence density, in basins that critic2 found, and in tests lay up to 0.23 e from those of our DFT code (about 6% of Si's, and 10% of H's). ", "in_order": [{"state": "the surface before the step", "is": "a minimum", "lengths_Å": {"H148–N189": 3.56, "N143–H148": 1.03, "W159–N189": 1.96}, "stiff_vibrations_per_cm": [3271], "bonded_neighbours_Å": {"N143": "H148 1.03, Si89 1.73, W159 1.97", "H148": "N143 1.03", "W159": "N178 1.76, N164 1.79, N189 1.96, N143 1.97", "N189": "C188 1.45, C190 1.45, W159 1.96"}, "bader_charges_e": {"N143": -1.75, "H148": 0.48, "W159": 2.44, "N189": -1.25}, "gap_eV": {"r²SCAN+rVV10": 3.52, "HSE06-D3(BJ)": 4.07}, "band_edges_from_the_vacuum_eV": {"r²SCAN+rVV10": {"highest_filled": -4.32, "lowest_empty": -0.79}, "HSE06-D3(BJ)": {"highest_filled": -4.93, "lowest_empty": -0.86}}, "dipole_e_Å": 0.69}, {"state": "the arriving gas", "is": "a molecule of N₂H₄", "lengths_Å": {"N197–H199": 1.02}, "stiff_vibrations_per_cm": [1319, 1669, 3424, 3526], "bonded_neighbours_Å": {"N197": "H200 1.01, H199 1.02, N198 1.43", "H199": "N197 1.02"}, "bader_charges_e": {"N197": -0.81, "H199": 0.4}, "homo_lumo_gap_eV": {"r²SCAN+rVV10": 5.76, "HSE06-D3(BJ)": 6.31}}, {"state": "the adsorbed complex", "is": "a minimum off the path, the lowest that was found with the gas whole, which may lie at another site", "energy_eV": -0.51, "lengths_Å": {"N197–H199": 1.02, "N198–H146": 2.22, "N197–H153": 2.38}, "stiff_vibrations_per_cm": [1340, 1650, 3248, 3386, 3470], "bonded_neighbours_Å": {"H146": "N142 1.02", "H153": "N150 1.02", "N197": "H199 1.02, H200 1.02, N198 1.44", "N198": "H201 1.01, H202 1.02, N197 1.44", "H199": "N197 1.02"}, "bader_charges_e": {"H146": 0.47, "H153": 0.44, "N197": -0.83, "N198": -0.84, "H199": 0.39, "sum over the atoms from the gas": 0.01}, "gap_eV": {"r²SCAN+rVV10": 3.38, "HSE06-D3(BJ)": 3.88}, "dipole_e_Å": 0.87}, {"state": "the path's start", "is": "a minimum", "energy_eV": -0.35, "lengths_Å": {"W159–N197": 2.33, "H199–N143": 2.76, "H148–N189": 3.45, "N197–H199": 1.02, "N143–H148": 1.03, "W159–N189": 2.0}}, {"state": "saddle 1", "is": "a saddle", "energy_eV": 0.46, "lengths_Å": {"W159–N197": 2.28, "H199–N143": 1.27, "H148–N189": 3.38, "N197–H199": 1.3, "N143–H148": 1.03, "W159–N189": 1.99}, "angles_deg": {"H199–N197–W159": 72, "N189–W159–N197": 161, "N197–H199–N143": 145, "H148–N143–H199": 110, "N143–H148–N189": 67, "W159–N189–H148": 54}, "imaginary_wavenumber_per_cm": 1119, "stiff_vibrations_per_cm": [1342, 1611, 1652, 3324, 3462], "bonded_neighbours_Å": {"N143": "H148 1.03, H199 1.27, Si89 1.75, W159 2.20", "H148": "N143 1.03", "W159": "N178 1.77, N164 1.77, N189 1.99, N143 2.20, N197 2.28", "N189": "C190 1.45, C188 1.45, W159 1.99", "N197": "H200 1.02, H199 1.30, N198 1.44, W159 2.28", "H199": "N143 1.27, N197 1.30"}, "bader_charges_e": {"N143": -1.76, "H148": 0.47, "W159": 2.47, "N189": -1.23, "N197": -0.95, "H199": 0.5}, "gap_eV": {"r²SCAN+rVV10": 3.23, "HSE06-D3(BJ)": 4.12}, "dipole_e_Å": 0.67}, {"state": "intermediate 1", "is": "a minimum", "energy_eV": -0.03, "lengths_Å": {"W159–N197": 2.1, "H199–N143": 1.02, "H148–N189": 2.63, "N197–H199": 2.15, "N143–H148": 1.02, "W159–N189": 2.06}}, {"state": "saddle 2", "is": "a saddle", "energy_eV": 0.47, "lengths_Å": {"W159–N197": 2.02, "H199–N143": 1.03, "H148–N189": 1.29, "N197–H199": 3.12, "N143–H148": 1.3, "W159–N189": 2.21}, "angles_deg": {"H199–N197–W159": 63, "N189–W159–N197": 147, "N197–H199–N143": 63, "H148–N143–H199": 104, "N143–H148–N189": 142, "W159–N189–H148": 75}, "imaginary_wavenumber_per_cm": 1208, "stiff_vibrations_per_cm": [1377, 1570, 1667, 3288, 3455], "bonded_neighbours_Å": {"N143": "H199 1.03, H148 1.30, Si89 1.75, W159 2.23", "H148": "N189 1.29, N143 1.30", "W159": "N178 1.76, N164 1.77, N197 2.02, N189 2.21, N143 2.23", "N189": "H148 1.29, C190 1.46, C188 1.46, W159 2.21", "N197": "H200 1.02, N198 1.44, W159 2.02", "H199": "N143 1.03"}, "bader_charges_e": {"N143": -1.76, "H148": 0.48, "W159": 2.47, "N189": -1.24, "N197": -0.9, "H199": 0.47}, "gap_eV": {"r²SCAN+rVV10": 3.03, "HSE06-D3(BJ)": 3.89}, "dipole_e_Å": 0.84}, {"state": "the path's end", "is": "a minimum", "energy_eV": -0.41, "lengths_Å": {"W159–N197": 1.99, "H199–N143": 1.02, "H148–N189": 1.02, "N197–H199": 3.32, "N143–H148": 2.71, "W159–N189": 2.41}, "stiff_vibrations_per_cm": [1375, 1439, 3394, 3409, 3511], "bonded_neighbours_Å": {"N143": "H199 1.02, Si89 1.73, W159 2.02", "H148": "N189 1.02", "W159": "N178 1.77, N164 1.79, N197 1.99, N143 2.02, N189 2.41", "N189": "H148 1.02, C190 1.47, C188 1.47, W159 2.41", "N197": "H200 1.01, N198 1.43, W159 1.99", "H199": "N143 1.02"}, "bader_charges_e": {"N143": -1.74, "H148": 0.45, "W159": 2.5, "N189": -1.19, "N197": -0.9, "H199": 0.46}, "gap_eV": {"r²SCAN+rVV10": 3.04, "HSE06-D3(BJ)": 3.94}, "dipole_e_Å": 0.78}, {"state": "the surface after the step", "is": "a minimum", "lengths_Å": {"W159–N197": 1.95, "H199–N143": 1.03, "N197–H199": 3.56}, "stiff_vibrations_per_cm": [1382, 3348, 3528], "bonded_neighbours_Å": {"N143": "H199 1.03, Si89 1.74, W159 1.96", "W159": "N178 1.77, N164 1.78, N197 1.95, N143 1.96", "N197": "H200 1.01, N198 1.43, W159 1.95", "H199": "N143 1.03"}, "bader_charges_e": {"N143": -1.73, "W159": 2.44, "N197": -0.93, "H199": 0.48}, "gap_eV": {"r²SCAN+rVV10": 3.23, "HSE06-D3(BJ)": 4.02}, "band_edges_from_the_vacuum_eV": {"r²SCAN+rVV10": {"highest_filled": -4.31, "lowest_empty": -1.08}, "HSE06-D3(BJ)": {"highest_filled": -4.92, "lowest_empty": -0.91}}, "dipole_e_Å": 0.7}, {"state": "the leaving gas", "is": "a molecule of C₂H₇N", "lengths_Å": {"H148–N189": 1.01}, "stiff_vibrations_per_cm": [1474, 3485], "bonded_neighbours_Å": {"H148": "N189 1.01", "N189": "H148 1.01, C190 1.45, C188 1.45"}, "bader_charges_e": {"H148": 0.39, "N189": -1.13}, "homo_lumo_gap_eV": {"r²SCAN+rVV10": 5.11, "HSE06-D3(BJ)": 5.58}}]}, "structures": {"about": "Positions in Å of the reacting groups and the atoms that hold them, with the vacuum along +z. The slab is periodic in its plane, so two bonded atoms may be printed a cell apart. The minima and saddles are r²SCAN+rVV10's.", "the path's start": "Si89 10.50 0.21 13.06; N143 11.14 0.88 14.51; H148 12.08 1.22 14.31; W159 10.79 0.75 16.48; N164 9.15 0.27 16.99; N178 11.84 1.82 17.46; C188 13.08 -1.00 17.46; N189 11.72 -0.94 16.97; C190 11.09 -2.24 17.10; H191 13.67 -1.77 16.94; H192 13.58 -0.04 17.32; H193 13.10 -1.25 18.53; H194 11.47 -2.96 16.36; H195 10.01 -2.16 16.95; H196 11.27 -2.67 18.10; N197 9.77 2.78 15.91; N198 10.67 3.77 15.34; H199 9.07 2.59 15.19; H200 9.29 3.22 16.68; H201 10.77 3.46 14.37; H202 11.58 3.57 15.76", "saddle 1": "Si89 10.49 0.20 13.04; N143 11.06 0.99 14.49; H148 12.03 1.26 14.32; W159 10.68 0.76 16.64; N164 9.05 0.24 17.10; N178 11.54 1.69 17.88; C188 13.07 -0.93 17.29; N189 11.68 -0.95 16.86; C190 11.10 -2.27 17.00; H191 13.65 -1.74 16.83; H192 13.55 0.01 17.04; H193 13.13 -1.07 18.38; H194 11.49 -2.98 16.25; H195 10.02 -2.23 16.89; H196 11.34 -2.68 18.00; N197 9.93 2.74 15.78; N198 10.72 3.94 15.93; H199 10.39 2.02 14.80; H200 8.96 2.97 15.96; H201 11.45 3.93 15.22; H202 11.22 3.86 16.82", "saddle 2": "Si89 10.48 0.21 13.04; N143 11.10 0.87 14.54; H148 11.54 -0.14 15.23; W159 10.30 1.16 16.60; N164 8.75 0.38 16.94; N178 11.02 1.78 18.08; C188 13.08 -0.16 16.84; N189 11.72 -0.53 16.45; C190 11.33 -1.81 17.04; H191 13.79 -0.94 16.53; H192 13.36 0.77 16.34; H193 13.16 -0.01 17.92; H194 12.08 -2.58 16.85; H195 10.38 -2.14 16.61; H196 11.21 -1.72 18.13; N197 9.68 2.92 15.83; N198 10.73 3.89 15.64; H199 11.94 1.41 14.31; H200 8.91 3.39 16.31; H201 11.20 3.68 14.77; H202 11.44 3.79 16.37", "the path's end": "Si89 10.48 0.22 13.06; N143 11.02 0.91 14.54; H148 10.94 -1.50 15.77; W159 10.26 1.17 16.40; N164 8.65 0.66 16.98; N178 11.43 1.66 17.65; C188 12.52 -1.07 16.99; N189 11.08 -1.07 16.69; C190 10.38 -1.90 17.68; H191 12.92 -2.09 17.04; H192 13.06 -0.49 16.24; H193 12.66 -0.58 17.95; H194 10.79 -2.92 17.70; H195 9.32 -1.93 17.45; H196 10.51 -1.45 18.66; N197 9.67 3.01 15.93; N198 10.70 3.95 15.60; H199 12.01 1.16 14.46; H200 8.91 3.49 16.37; H201 11.09 3.67 14.70; H202 11.48 3.83 16.25"}, "run_times": ["search for the lowest product with the learned potential PET-MAD and D3(BJ), 2 runs (202 to 206 atoms): 914 to 1,893 s each on 16 vCPUs (AMD EPYC, Intel Xeon).", "first guesses at the step's saddles with the learned potential PET-MAD and D3(BJ), 2 runs (202 to 206 atoms): 828 to 1,216 s each on 16 vCPUs (AMD EPYC, Intel Xeon).", "relaxations with a learned potential, and not DFT, 3 runs (192 to 202 atoms): 49 to 62 s each on one shared H100.", "checks of the proposed structures with the learned potential PET-MAD and D3(BJ), 3 runs (202 to 206 atoms): 99 to 1,267 s each on 8 vCPUs (AMD EPYC, Intel Xeon).", "r²SCAN+rVV10 relaxation in VASP, with the learned potential PET-MAD choosing the steps, 15 runs (159 to 202 atoms): 434 to 1,880 s each on 32 vCPUs (AMD EPYC, Intel Xeon).", "r²SCAN+rVV10 single point in VASP, after a rough start in RPBE, 20 runs (159 to 202 atoms): 337 to 2,117 s each on 32 vCPUs (AMD EPYC, Intel Xeon).", "r²SCAN+rVV10 relaxation of a molecule in VASP, with the learned potential PET-MAD choosing the steps, 6 runs (6 to 47 atoms): 133 to 4,562 s each on 8 vCPUs (AMD EPYC).", "r²SCAN+rVV10 single point of a molecule in VASP, after a rough start in RPBE, 4 runs (6 to 47 atoms): 118 to 547 s each on 8 vCPUs (AMD EPYC).", "search for the step's paths with the learned potential PET-MAD and D3(BJ) (202 atoms): 19,909 s on 16 vCPUs (Intel Xeon).", "searches for saddles and their ends with a learned potential, and not DFT, 3 runs (202 atoms): 41 to 632 s each on one shared H100.", "turning groups about their bonds, with no energies: 4 s on 4 vCPUs (Intel Xeon).", "r²SCAN+rVV10 search for saddles and their ends in VASP, with the learned potential PET-MAD choosing the steps (202 atoms): 26,902 s on 32 vCPUs (Intel Xeon).", "rev-vdW-DF2 single point in VASP, after a rough start in RPBE, 7 runs (192 to 202 atoms): 428 to 1,695 s each on 16 vCPUs (AMD EPYC, Intel Xeon).", "RPBE single point in VASP, after a rough start in RPBE, 7 runs (192 to 202 atoms): 308 to 1,328 s each on 16 vCPUs (AMD EPYC, Intel Xeon).", "HSE06-D3(BJ) single point in VASP, after a rough start in RPBE, 7 runs (192 to 202 atoms): 509 to 7,645 s each on 32 vCPUs (AMD EPYC, Intel Xeon).", "rev-vdW-DF2 single point of a molecule in VASP, after a rough start in RPBE, 2 runs (6 to 10 atoms): 43 to 62 s each on 8 vCPUs (AMD EPYC).", "RPBE single point of a molecule in VASP, after a rough start in RPBE, 2 runs (6 to 10 atoms): 24 to 45 s each on 8 vCPUs (AMD EPYC, Intel Xeon).", "HSE06-D3(BJ) single point of a molecule in VASP, after a rough start in RPBE, 2 runs (6 to 10 atoms): 35 to 50 s each on 8 vCPUs (AMD EPYC).", "r²SCAN+rVV10 force constants by finite differences in VASP, 6 runs (192 to 202 atoms): 7,315 to 26,612 s each on 32 vCPUs (AMD EPYC, Intel Xeon).", "r²SCAN+rVV10 force constants by finite differences in VASP, 2 runs (6 to 10 atoms): 579 to 1,492 s each on 8 vCPUs (AMD EPYC, Intel Xeon)."]}